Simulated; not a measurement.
{"formula": "ZrPtZn", "space_group": "Pnma", "property": "electric field gradients and quadrupole couplings", "method": {"name": "r²SCAN", "program": "dft", "known_error": "These runs use's own PAW data, which differ from the ground state's."}, "notes": ["The gradients are for atoms at rest. Vzz is the tensor's principal value of largest size. A coupling is the size of eQVzz/h, for the isotope's tabulated quadrupole moment Q (Stone, IAEA, INDC(NDS)-0833, 2021).", "Spin–orbit coupling is left out, which can move the gradients at and beside Pt. In our tests it moved some heavy elements' by next to nothing, and Bi's in Bi₂Se₃ by over half.", "We haven't compared a gradient at Pt with measurement, so the known error doesn't cover it."], "caution": "Some of these results are doubtful; see the notes after them.", "values": {"sites": {"Zr": {"Vzz_1e21_V_per_m2": 4.71, "asymmetry": 0.03, "isotope": "91Zr", "quadrupole_coupling_size_MHz": 20.0, "highest_NQR_line_MHz": 6.01}, "Pt": {"Vzz_1e21_V_per_m2": 25.1, "asymmetry": 0.49, "Vzz_axis": "at 60° to its shortest bond (to Zn)"}, "Zn": {"Vzz_1e21_V_per_m2": 3.3, "asymmetry": 0.76, "isotope": "67Zn", "quadrupole_coupling_size_MHz": 9.73, "highest_NQR_line_MHz": 2.68}}}, "structure": {"cell": {"a": 6.502, "b": 4.229, "c": 7.601}, "sites": [["Zr", "4c", 0.0208, 0.25, 0.1874], ["Pt", "4c", 0.2431, 0.25, 0.8911], ["Zn", "4c", 0.1433, 0.25, 0.564]], "relaxed_in": "r²SCAN", "starting_structure": "a calculated one from the Alexandria database"}, "ground_state": {"method": "r²SCAN", "program": "dft", "energy_above_hull_meV_per_atom": 38, "magnetic_order": "none"}, "notes_on_the_results": {"notes": ["By Löwdin's projections in the DFT code, Pt's d orbitals hold 9.04 electrons, and dxy + dx²−y² − (dxz + dyz)/2 − dz² is +0.03, with z along the axis of Vzz. These counts move charge from anions to cations, so they compare only between sites with like neighbours, and to about 0.03 electron. A positive imbalance makes Vzz more positive, but uneven p orbitals, which aren't counted, often outweigh it.", "The gradient at Pt is what is left of large parts that cancel.", "At Zr and Zn, a coarser mesh of k-points may change the gradient by up to a quarter, or by 0.04 × 10²¹ V/m² where it is small.", "The remaining notes are on the crystal's structure and ground state.", "The crystal lies 38 meV per atom above another structure of this formula, one from Alexandria in space group Cmcm."]}, "run_times": {"this_property": ["r²SCAN single point with electric field gradients (12 atoms, 840 k-points): 74 s on 4 vCPUs (Intel Xeon).", "r²SCAN single point with electric field gradients on a coarser k-mesh as a check (12 atoms, 420 k-points): 67 s on 4 vCPUs (Intel Xeon).", "r²SCAN single point (12 atoms, 420 k-points): 96 s on 4 vCPUs (Intel Xeon).", "Together these used 16 vCPU-minutes."]}}